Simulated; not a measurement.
{"property": "adsorption energy", "adsorbate": "F", "adsorbate_name": "fluorine atom", "adsorbate_formula": "F", "surface": "bare tetragonal W₂N(001), of the β-Mo₂N type", "series": ["Adsorption of single atoms on bare tetragonal W₂N(001), of the β-Mo₂N type, changing the element", "Adsorption of the radicals CH3, NH2, OH and F on bare tetragonal W₂N(001), of the β-Mo₂N type, changing the element", "Adsorption of F on the bare (100) faces of cubic nitrides and carbides, changing the compound"], "definition": "The energy of the slab with one adsorbate, less those of the relaxed clean slab and the free adsorbate, so that a negative one means binding. It has no zero-point, thermal or spin–orbit term.", "method": "Plane-wave PAW DFT, with a dipole correction and Gaussian smearing of 0.2 eV, extrapolated to none. r²SCAN+rVV10 relaxed the slabs at a cutoff of 570 eV with a shifted 2×2 mesh, and their energies are single points with a Γ-centred 3×3 mesh. rev-vdW-DF2, vdW-DF2 and RPBE each relaxed the lowest structure and its references again, with no search of its own (so a looser form may be lower in it) and with the slab scaled to its own lattice, at 510 eV (570 for vdW-DF2). The free adsorbate is in a box, at Γ with 0.01 eV of smearing. The DFT code's cutoffs are the middle of a smooth edge, and its single points have its search for lower electronic states. The slab's runs have no spin, and that with the adsorbate was tested for a magnetic state.", "slab": "The slab was cut from the bulk crystal, with 4 atomic layers. The lowest 2 are held at the bulk's places. The best arrangements from annealing with the learned potential PET-MAD-S were at most 0.01 eV lower in DFT. Its cell has 64 W and 32 N, and one adsorbate on one side, which is 0.68 per nm².", "search": "The learned potential PET-MAD with D3 and another learned potential proposed poses from 128 starts and 8 further moves. DFT took a few steps in 8 trials, and went on to relax 1. The search didn't look for reactions with the surface or for sites beneath it, which may lie lower. Starts were put in contact, so a barrier may lie between the gas and a structure here.", "known_errors": "Against 5 measured energies of small molecules on RuO₂, IrO₂ and TiN, r²SCAN+rVV10 failed our check. It missed them by 0.47 eV on average (41% of their mean), mostly binding too strongly. The other methods' errors in the energies were 31% in rev-vdW-DF2, 17% in vdW-DF2 and 36% in RPBE. None of those adsorbates had F. Against the RPA on its own structures, on Cu, Ru, Mo and TiN, r²SCAN+rVV10 bound molecules more strongly by 0.42 eV on average (44%, in 38 cases), and atoms and radicals by 0.45 eV (12%, in 17). rev-vdW-DF2 did so by 21% and 13%. In 70 random cases, two searches that were at least as thorough as this one differed by over 0.05 eV in five (by up to 1.2 eV, or about 50%), and in a sixth only one of them found a minimum with the molecule whole. So a lower structure is missed in a few per cent or more. In 25 cases, 1.3 to 2 times the area moved the energy by 0.02 eV on average (1%), and 0.19 at most. On ten metallic faces two more held layers moved CO's and O's energies by 0.06 eV on average (2%), and by 0.13 at most.", "notes": ["This ordered crystal is a model of the cubic phase, whose N atoms are disordered.", "Relaxed again without the adsorbate, the slab ended 0.74 eV below its first form in r²SCAN+rVV10, and the energies count from that lower one. The search was then made again on the lowered slab, and its counts are of that second one.", "The energies here count from a higher, metastable form."], "doubts": ["Some of these results are doubtful; see the notes after them."], "adsorption_energy_eV": {"r²SCAN+rVV10": -5.49, "rev-vdW-DF2": -5.5, "vdW-DF2": -5.38, "RPBE": -5.03}, "agreement": "The 4 functionals agree on the sign. They span 0.47 eV, or 9% of r²SCAN+rVV10's value.", "the_same_from_half_of_F2_eV": {"r²SCAN+rVV10": -4.63, "rev-vdW-DF2": -4.32, "vdW-DF2": -4.46, "RPBE": -4.04}, "in_r²SCAN+rVV10": {"geometry": {"about": "A bond here is a distance within 0.4 Å of the sum of two covalent radii, or 0.3 Å with H.", "binding": "It is bonded to 1 W of the surface. Within the slab 4 W–N bonds opened and 3 W–N bonds formed.", "bonds_to_the_surface": {"adsorbate F to surface W (which had 2 N among its neighbours)": {"ang": [1.93], "bond_index_ICOBI": [0.57]}}, "height_of_its_lowest_F_over_the_outermost_N_and_W_ang": 1.69, "largest_move_in_the_slab_but_for_H_ang": {"N": 3.17}, "shortest_distance_to_its_periodic_images_ang": 12.1}, "parts_of_the_energy_eV": {"straining_the_slab": 0.15, "joining_the_two_in_those_shapes": -5.64}, "rVV10's_term_within_the_whole_eV": -0.08, "bader_charges_e": {"net_on_the_adsorbate's_atoms": -0.7, "at_its_closest_bonds_before_and_after": {"surface W (which had 2 N among its neighbours)": [0.89, 1.33]}}, "work_function_clean_and_covered_eV": [3.82, 3.98], "d_band_centre_of_the_clean_site_from_the_fermi_level_eV": {"W": -0.26}, "moments_muB": {"free_adsorbate": 1.0, "clean_slab": 0.0, "slab_with_the_adsorbate": 0.0, "of_which_on_the_adsorbate_by_hirshfeld": 0.0}, "vibrations": {"about": "Harmonic and unscaled. The slab is fixed. Modes against the surface are rough, and those under 100 cm⁻¹ aren't listed.", "adsorbed_per_cm": [532, 196, 151], "change_of_zero_point_energy_on_adsorption_eV": 0.05}, "structure": {"about": "In Å, from the slab's nearest atom, with z along the outward normal.", "cell_ang": [[12.103, 0.0, 0.0], [0.0, 12.103, 0.0], [0.0, 0.0, 23.0]], "adsorbate": ["F 0.16 0.10 1.92"], "nearest_atoms_of_the_slab": ["W 0.00 0.00 0.00", "N 1.56 -1.47 0.15", "N -1.55 1.61 0.31", "N -1.51 -1.70 0.48", "W -0.09 3.07 0.03", "W 3.15 0.03 0.03", "W -2.82 -0.06 0.00", "W 0.00 -3.02 -0.02", "W 1.50 1.53 -1.69", "W -1.49 -1.56 -1.80", "W -0.03 -3.01 -4.07", "W -1.46 -4.46 -1.96", "W 1.43 -1.57 -1.97"]}}, "as_the_other_functionals_relaxed_it": {"rev-vdW-DF2": {"lattice_longer_by_percent": 0.4, "binding": "It is bonded to 1 W of the surface.", "bond_from_its_F_to_W_ang": 1.94}, "vdW-DF2": {"lattice_longer_by_percent": 2.9, "binding": "It is bonded to 1 W of the surface.", "bond_from_its_F_to_W_ang": 1.98}, "RPBE": {"lattice_longer_by_percent": 1.2, "binding": "It is bonded to 1 W of the surface.", "bond_from_its_F_to_W_ang": 1.96}}, "orbital_levels_from_the_vacuum_eV": {"about": "An empty level within 1.2 eV of the vacuum is left out.", "r²SCAN+rVV10": {"free_adsorbate": {"highest_filled": -10.74, "lowest_empty": -8.07}}}, "notes_on_the_results": {"doubts": ["In vdW-DF2 an atom of the slab far from the adsorbate moved by 0.4 Å, so that value may depend on the size of the cell, and compare two forms of the slab.", "The clean slab wasn't at its lowest form, and may have lower ones still."]}, "runs_below": "They are those on the slab with its adsorbate, and any that ran out of memory. The references' had like inputs, and are left out with their warnings. The first steps were stopped after six on purpose, which the DFT code can call a failure.", "run_times": ["relaxations with a learned potential, and not DFT, 2 runs (97 atoms): 9 s each on one shared H100.", "search for poses with the learned potential PET-MAD-S 1.6.0 and D3, 2 runs (97 atoms): 427 to 499 s each on 16 vCPUs (AMD EPYC, Intel Xeon).", "r²SCAN+rVV10 first steps from several poses in the DFT code, 5 runs (97 atoms): 457 to 851 s each on 8 vCPUs (AMD EPYC, Intel Xeon).", "r²SCAN+rVV10 relaxation, 3 runs (97 atoms): 202 to 401 s each on 8 vCPUs (AMD EPYC, Intel Xeon).", "r²SCAN+rVV10 forces at displaced structures, for vibrations, in the DFT code, 2 runs (97 atoms): 691 to 1,209 s each on 8 vCPUs (AMD EPYC, Intel Xeon).", "r²SCAN+rVV10 single point, 2 runs (97 atoms): 2,058 to 2,795 s each on 32 vCPUs (AMD EPYC).", "r²SCAN+rVV10 single point (97 atoms): 297 s on 16 vCPUs (AMD EPYC).", "rev-vdW-DF2 relaxation (97 atoms): 199 s on 8 vCPUs (AMD EPYC).", "rev-vdW-DF2 single point (97 atoms): 129 s on 16 vCPUs (Intel Xeon).", "vdW-DF2 relaxation (97 atoms): 426 s on 8 vCPUs (AMD EPYC).", "vdW-DF2 single point (97 atoms): 134 s on 16 vCPUs (Intel Xeon).", "RPBE relaxation (97 atoms): 128 s on 8 vCPUs (AMD EPYC).", "RPBE single point (97 atoms): 55 s on 16 vCPUs (AMD EPYC)."]}